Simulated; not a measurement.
{"formula": "Rb2LiDyBr6", "space_group": "Fm-3m", "property": "refractive index and optical absorption", "method": {"name": "r²SCAN+rVV10 by independent particles, moved to HSE06's gap, without excitons, local fields, phonons or spin–orbit coupling", "program": "our DFT code"}, "notes": ["The 4f electrons of Dy are held in the core, so every transition from or to them is missing, and the real crystal can absorb light below these onsets.", "The onsets rest on HSE06's gap, which is too narrow in such halides, and leave out excitons, which lower a real edge and so take back part of that error. In our tests on five, that gap lay from 1.5 eV under the measured edge of absorption to 0.3 above it.", "The remaining notes are on the crystal's structure and ground state.", "Dy is calculated as trivalent, with its 4f electrons held in the core, so their moment and levels are left out. Its PAW file is pslibrary's, regenerated with an added f projector that was set by agreement with VASP.", "The gap in r²SCAN+rVV10 is usually too narrow, but the 4f levels that are left out, above all Pr's and Tb's, can really lie inside a wide gap, and make the real one narrower still."], "structure": {"cell": {"a": 10.848}, "sites": [["Rb", "8c", 0.25, 0.25, 0.25], ["Li", "4a", 0, 0, 0], ["Dy", "4b", 0.5, 0.5, 0.5], ["Br", "24e", 0.246, 0, 0]], "relaxed_in": "r²SCAN+rVV10", "starting_structure": "a measured one from the Crystallography Open Database"}, "values": {"refractive_index_at_long_wavelengths": 1.78, "electronic_permittivity": 3.18, "refractive_index_at_589_nm": 1.82, "abbe_number": 32, "onset_of_direct_absorption_at_1_per_μm_eV": 5.52, "onset_above_band_gap_eV": 0.16, "onset_of_direct_absorption_at_10_per_μm_eV": 5.75, "direct_absorption_at_589_nm_per_μm": 0, "efficiency_of_an_ideal_solar_cell_0.5_μm_thick_by_direct_absorption_percent": 0.0}, "ground_state": {"method": "r²SCAN+rVV10", "program": "our DFT code", "energy_above_hull_meV_per_atom": 11, "magnetic_order_without_4f_moments": "none"}, "notes_on_the_results": {"notes": ["Every transition is moved up by 0.72 eV, which makes the least direct gap 5.37 eV, as in HSE06. That is also its band gap.", "The transition across r²SCAN+rVV10's least direct gap, at Γ, is forbidden or nearly so: its Kane energy 2|p|²/m is under 0.01 eV. The first transition at that point whose mean Kane energy is 1 eV or more lies 0.33 eV higher.", "Up to 12 eV, the mean ε₂, smoothed, has peaks of 4.9 at 6.1 eV, 6.4 at 8.8 eV and 3.6 at 10.3 eV.", "The remaining notes are on the crystal's structure and ground state.", "The crystal's relaxation began in space group I4/mmm with 10 atoms in the primitive cell, and ended within 0.03 Å of the higher symmetry of space group Fm-3m."], "on_the_method": {"known_error": "We have no test with 4f electrons held in the core, and in our tests on 54 other crystals with direct gaps over 1.2 eV, it missed the refractive index measured below the gap by 3% on average."}}, "run_times": {"this_property": ["Our DFT code, HSE06 single point with band energies (10 atoms, 16 k-points, bands at 2 k-points): 32 s on 16 vCPUs (AMD EPYC).", "Our DFT code, r²SCAN+rVV10 single point with independent-particle optics, 2 runs (10 atoms, 4×4×4 k-mesh): 21 s (1 k-point for the optics, 36 empty bands) and 66 s (61 empty bands) on 4 vCPUs (AMD EPYC).", "Together these used 14 vCPU-minutes."]}}